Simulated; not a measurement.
{"formula": "Tl9NpTe6", "space_group": "I4/m", "property": "relaxed structure and formation energy", "method": {"name": "r²SCAN+rVV10", "program": "dft", "known_error": "On compounds of Pa to Cm in our tests, with or without rVV10, it missed over 50 measured formation enthalpies by 0.07 to 0.08 eV per atom and 147 volumes by 2.2% on average."}, "notes": ["A learned potential took the relaxation's first steps, and DFT finished it. No distortion of lower symmetry was looked for, except any that an order of spins or orbitals brings, so the crystal may be unstable against one.", "The values with spin–orbit coupling rest on a further run, with no atom moved and the spins started along c. All the others leave it out. With Pa to Cm we haven't tested the coupling's effect on the formation energy against measurement, and it can differ much between functionals and between programs.", "The hull is built from a list of measured and predicted phases of these elements, in the same method. Most of those were relaxed by a learned potential and then loosely by DFT, which in a few left the potential's cell as it was.", "In our tests the cohesive energies of Th to Cm missed by up to 1 eV per atom.", "Without spin–orbit coupling, which lowers free atoms of Tl, Pb, Bi and Po, the cohesive energy is too high.", "A label such as Tl1 counts that element's sites, in the structure's order.", "The formation energy is relative to hcp Tl, α-Np and trigonal Te.", "Our list of phases has no other structure of this formula, so none was compared.", "A partly filled 5f shell has several states in r²SCAN, and a calculation can end in one that is up to 0.1 eV per atom above the lowest, with another gap and another ranking of the magnetic orders.", "The moments on neptunium are the spins alone, without the orbital moment, which opposes the spin and is usually as large or larger. The real moments on neptunium, and their order, may be quite different, or they may vanish.", "Neptunium has no stable isotope, so this crystal is radioactive.", "Its two gaps alone don't show whether spin–orbit coupling has inverted the bands.", "With moments on an open 5f shell, the gap in r²SCAN+rVV10 was typically one to two thirds of HSE06's in our tests, both without spin–orbit coupling, which may narrow them.", "With spin–orbit coupling a gap in r²SCAN+rVV10 is usually too narrow, unless the bands are inverted, so it needn't be nearer the real one than the gap without.", "r²SCAN+rVV10 can choose the wrong magnetic order, or give one to a crystal that really has none."], "caution": "Some of these results are doubtful; see the notes after them.", "structure": {"cell": {"a": 8.907, "c": 13.195}, "sites": [["Tl", "2a", 0, 0, 0], ["Tl", "16i", 0.1564, 0.3625, 0.3398], ["Np", "2b", 0, 0, 0.5], ["Te", "4e", 0, 0, 0.2611], ["Te", "8h", 0.1732, 0.3484, 0]], "relaxed_in": "r²SCAN+rVV10", "before_relaxation": {"source": "a guess, made by putting other elements into another crystal's structure, and relaxing or resizing it with learned potentials", "space_group": "I4/m", "cell": {"a": 9.044, "c": 13.669}, "sites": [["Tl", "2a", 0, 0, 0], ["Tl", "16i", 0.1389, 0.3449, 0.3417], ["Np", "2b", 0, 0, 0.5], ["Te", "4e", 0, 0, 0.2684], ["Te", "8h", 0.1797, 0.3486, 0]]}}, "values": {"formation_energy_eV_per_atom": -0.521, "energy_above_hull_meV_per_atom": 0, "cohesive_energy_eV_per_atom": 3.09, "band_gap_eV": 0.64, "gap_is_direct": false, "least_direct_gap_eV": 0.86, "density_g_per_cm3": 9.02, "volume_Å3_per_atom": 32.71, "magnetic_order": "ferromagnetic", "kind_of_order_is_decided_in_this_method": false, "net_moment_μB_per_formula_unit": 4.0, "formation_energy_with_spin_orbit_eV_per_atom": -0.45, "band_gap_with_spin_orbit_eV": 0.42, "dimensions_of_bonding": 3, "is_polar": false, "nearest_neighbours_Å": {"Np–Te": 3.15, "Tl–Te": 3.21}, "neighbours": {"Tl1": "6 Te (2 at 3.45 and 4 at 3.47 Å) [TlTe₆ octahedron]", "Tl2": "5 Te at 3.21 to 3.67 Å and 4 Tl (1 at 3.52, 2 at 3.54 and 1 at 3.71 Å)", "Np": "6 Te (2 at 3.15 and 4 at 3.21 Å) [NpTe₆ octahedron]", "Te1": "1 Np at 3.15 Å and 9 Tl (1 at 3.45, 4 at 3.56 and 4 at 3.67 Å)", "Te2": "1 Np at 3.21 Å and 7 Tl (2 at 3.21, 1 at 3.47 and 4 at 3.48 Å)"}, "lowest_mixture_of_other_formulas": [{"formula": "Tl2Te", "space_group": "C2/c", "share_of_atoms": 0.75, "formation_energy_eV_per_atom": -0.342, "structure_is_from": "the Materials Project"}, {"formula": "TlNpTe2", "space_group": "R-3m", "share_of_atoms": 0.25, "formation_energy_eV_per_atom": -1.017, "structure_is_from": "OQMD"}], "energy_above_that_mixture_meV_per_atom": -10}, "notes_on_the_results": {"notes": ["Through its 6 Te, Tl1 shares faces with 8 Tl, and corners with 16 Tl (Tl–Te–Tl 106 to 132°) and 6 Np. Through its 5 Te, Tl2 shares faces with 2 Tl and 1 Np, edges with 7 Tl, and corners with 14 Tl (Tl–Te–Tl 59 to 155°) and 2 Np. Through its 6 Te, Np shares faces with 8 Tl, and corners with 22 Tl.", "The magnetic order is undecided, since the lowest states are too close to rank with confidence.", "A distortion to a lower symmetry shifts atoms by up to 0.02 Å, which is averaged out in the structure that is given.", "The band gap is indirect, from Γ to a point near k = (0.01, 0, 0.39). At their nearest, the two edges' k-points lie 0.19 Å⁻¹ apart. Both edges of the gap belong to the majority spin. The least direct gap within one spin lies at the zone-boundary point k = (0, 0, 1). Here k is in the reciprocal axes of the conventional cell."]}, "run_times": {"relaxation_and_ground_state": ["The learned potential PET-OMat, first guess at the structure, which DFT may not use (16 atoms): 11 s on 4 vCPUs (Intel Xeon).", "r²SCAN+rVV10 single point (16 atoms, 16 k-points, spin-polarised): 3.7 min on 4 vCPUs (Intel Xeon).", "r²SCAN+rVV10 single point, 7 runs (spin-polarised): from 63 s (16 atoms, 128 k-points, light settings) to 81 min (16 atoms, 80 k-points) on 16 vCPUs, summing to 99 min.", "r²SCAN+rVV10 relaxation, 5 runs (spin-polarised): from 3.3 min (16 atoms, 200 k-points, 2 steps) to 65 min (32 atoms, 24 k-points, 9 steps) on 16 vCPUs (Intel Xeon), summing to 1.8 h.", "r²SCAN+rVV10 relaxation, 3 runs (32 atoms, spin-polarised): from 1.9 h (64 k-points, 2 steps) to 2.4 h (64 k-points, 5 steps) on 32 vCPUs (Intel Xeon), summing to 6.3 h.", "r²SCAN+rVV10 relaxation, with its SCF unconverged, 3 runs (32 atoms, spin-polarised): from 18 min (24 k-points) to 45 min (64 k-points, 2 steps) on 16 vCPUs (Intel Xeon), summing to 1.7 h.", "r²SCAN+rVV10 single point with band energies, 3 runs (16 atoms, spin-polarised): from 5.1 min (3×3×3 k-mesh, bands at 15 k-points) to 64 min (80 k-points, bands at 112 k-points) on 16 vCPUs (Intel Xeon), summing to 2.0 h.", "r²SCAN+rVV10+SOC single point with band energies, 2 runs (16 atoms, 3×3×3 k-mesh): 1.8 h (bands at 15 k-points) and 2.1 h (with a search for the band edges over many further k-points) on 16 vCPUs (Intel Xeon).", "Together these used 376 vCPU-hours."]}}